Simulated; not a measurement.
{"property": "binding of a point defect to a dislocation", "host": "GaN", "host_structure": "wurtzite", "dislocation": "threading mixed (a+c) dislocation", "burgers_vector": "1/3⟨11-23⟩, 6.08 Å long", "line": "[0001]", "glide_plane": "{1-100}", "form": "a bonding from a further search, split or spread over 8 Å", "defect": "Zn in place of Ga", "series": ["Substitutes for Ga, and its vacancy, at the threading mixed (a+c) dislocation in GaN, by defect", "Zn in place of Ga at the dislocations of GaN, by dislocation"], "definition": "The defect's energy in the perfect crystal less that at its best place found at the core, each over the same cell without it, so that a positive value means attraction. The defect is defined by the atoms added and removed, and may take any shape. The main value has the Fermi level at the middle of each method's own gap, and on each side the charge that HSE06 makes stable there, among those found. The cores' own bands keep their filling.", "cell": "A periodic cell of 672 atoms, 10.4 Å long along the line, has two straight dislocations of opposite sign. Each lies 17 Å from the nearest other, and the cell was strained to cancel its mean stress, except along the line. One dislocation takes the defect.", "method": "Plane-wave PAW DFT in our DFT code, at 0 K, with no vibrations or spin–orbit coupling. Every run has a cutoff of 330 eV (the middle of its fade, and below the program's default for many elements) and Gaussian smearing of 0.01 eV. r²SCAN relaxed the structures, at its own lattice. The values in HSE06 and a dielectric-dependent r²SCAN hybrid (18.4% exact exchange, which is 1/ε∞ in r²SCAN) are single points on those. Each supercell's energy follows our DFT code's search for lower electronic states, magnetic ones included. The reference is a perfect supercell of 672 atoms with the same length along the line. Forces are under 0.02 eV/Å, at the k-point (¼, ¼, ¼). Charged cells have Kumagai and Oba's correction, with r²SCAN's static permittivity (a mean of 9.9), and the two cells are aligned by the potential at the atoms farthest from the cores. A charge counts only where our own test finds its carriers bound to the defect, and not spread through the cell or along a core. A carrier that only a hybrid's own relaxation would trap is missed.", "search": "At the core the learned potential PET-MAD made 64 relaxations, from unlike sites and from random leaps. At each charge of the main search another learned potential relaxed 44 starts. DFT relaxed 21 structures: the lowest of those and some sites picked for their strain or bonding, and at other charges its own lowest and some with a bond opened. The perfect crystal was searched likewise, with 8 in DFT.", "known_errors": "This kind of calculation missed its small check against measurements. In Si, r²SCAN binds neutral O 44% and neutral B 90% more strongly than measured, and neutral Au 53% more weakly, though measurements average over sites. A weaker check of sites, mostly against images of nitride alloys, passed with 9 of 10: in eight cases in GaN, AlN and diamond (four from one experiment) r²SCAN puts the solute on the observed side of the core, as its size alone would, and in GaN it picks the dislocation that gathers more Al, but not the one that gathers more Mg. Binding energies in other hosts, and the charge levels, are unchecked. In 15 repeats, a cell with 1.8 times the atoms changed r²SCAN's binding by 0.025 eV (3%) on average, and by up to 0.08 eV (20%) for a charged dopant in GaAs. In 5, a longer line changed it by 0.016 eV (1%) on average. In 29 random cases, two searches from different seeds, one twice as wide and neither with exchanges of atoms, gave main values within 0.05 eV in 25. For a vacancy and an interstitial in SiC they differed by 0.6 and 0.7 eV (19 and 66%). In 6 cases the energy at some charge differed by over 0.1 eV, so the other charges and the levels are less sure. On 67 bindings in 14 semiconductors, r²SCAN in VASP differed by 0.024 eV (2%) on average, and at most by 0.18 eV (43%), for Cu in InP. That leaves out five in which VASP ended in another spin state, and those in which it gave no value. In 58 tests of r²SCAN, PBEsol and RPBE on small cells, these settings gave forces within 0.5% of those at 600 eV with the default cores.", "charge": {"at_the_core": -1, "in_the_perfect_crystal": -1}, "binding_energy_eV": {"r²SCAN": 0.79, "HSE06": 0.78, "dielectric-dependent r²SCAN hybrid": 0.78}, "by_charge": {"+3": {"r²SCAN at the core": "leaves holes in a band", "r²SCAN in the perfect crystal": "leaves holes in a band"}, "+1": {"r²SCAN at the core": "4 N at 1.98–2.36 Å, 0.0 μB", "r²SCAN in the perfect crystal": "4 N at 2.00–2.02 Å, 2.0 μB", "binding_eV": {"r²SCAN": 2.03, "HSE06": 3.13}}, "0": {"r²SCAN at the core": "3 N at 1.92–1.94 Å, 1.0 μB", "r²SCAN in the perfect crystal": "4 N at 2.00–2.03 Å, 1.0 μB", "binding_eV": {"r²SCAN": 1.55, "HSE06": 1.84}}, "−1": {"r²SCAN at the core": "3 N at 1.91–1.95 Å, 0.0 μB", "r²SCAN in the perfect crystal": "4 N at 2.02 Å, 0.0 μB", "binding_eV": {"r²SCAN": 0.79, "HSE06": 0.78}}}, "charge_levels": {"about": "Transitions between the charges that count, in eV above the perfect crystal's valence edge, so with no shallow, hydrogen-like ones. HSE06 has only the charges that r²SCAN makes stable in or near its gap, at the core or in the crystal. The core's are given only within the window in which the clean core stays neutral, as judged by the clean array's bands and by opening or forming a bond to trap two carriers, with like trials of one.", "r²SCAN": {"crystal's_gap": 2.37, "in_the_perfect_crystal": {"0/−1": 0.17}, "at_the_core": {"0/−1": 0.93}}, "HSE06": {"crystal's_gap": 3.21, "in_the_perfect_crystal": {"0/−1": 0.27}, "at_the_core": {"+1/0": 1.26, "0/−1": 1.33}}}, "by_place": {"about": "r²SCAN's binding at each unlike place that it relaxed, with the charge −1 there and in the perfect crystal.", "columns": ["x from the core's middle (Å)", "y", "the clean site's volume (% over the crystal's)", "nearest atoms", "binding (eV)"], "rows": [[0.3, 4.6, 8.5, "3 N at 1.91–1.95 Å", 0.79], [0.6, -4.0, 16.0, "3 N at 2.00–2.02 Å", 0.75], [2.3, -3.0, 10.3, "3 N at 1.98–2.01 Å", 0.73], [1.8, 5.2, -7.8, "4 N at 2.00–2.05 Å", 0.29], [-9.2, 9.7, 0.1, "4 N at 2.02–2.03 Å", 0.03, "between the dislocations"], [0.2, 4.0, 8.5, "4 N at 1.98–2.47 Å", -2.38]]}, "structures_in_r²SCAN": {"about": "Of the main states. Atoms are given in Å from the guest, with z along the line, and at the core y normal to {1-100}. The crystal's nearest neighbours are 1.95 Å apart. A Löwdin charge depends on its basis, and suits only a comparison of the two places.", "clean_core": {"period_ang": 5.18, "in_5.18_ang_of_line": {"rings_of_3_4_5_or_7_atoms": {"4": 2}, "atoms_without_their_four_usual_neighbours": {"Ga bonded to 3 N": 2, "N bonded to 3 Ga": 2}}, "shortest_and_longest_bonds_ang": {"Ga–N": [1.84, 2.31]}, "least_and_greatest_bond_angle_deg": [81, 143]}, "at_the_core": {"ang_from_the_core's_middle": 4.6, "side": "the extra half-plane's (compressed)", "clean_site's_Voronoi_volume_percent_over_the_crystal's": 8.5, "clean_site's_neighbours": {"N": 3}, "electron's_potential_energy_at_the_clean_site_over_the_far_atoms'_eV": -0.65, "nearest_atoms": "3 N at 1.91–1.95 Å", "ang_off_its_site": 0.09, "host_atoms_that_moved_over_0.3_bonds": 0, "Lowdin_charge_e": 1.49, "moment_added_to_the_cell_muB": 0.0, "charge_correction_eV": 0.05, "atoms": ["Zn 0.00 0.00 0.00", "N -1.71 0.76 -0.37", "N 1.40 0.76 -1.09", "N -0.21 -0.37 1.90", "Ga 1.39 0.58 2.17", "Ga -1.51 0.67 -2.28", "Ga -0.77 -2.36 1.45", "Ga 1.51 2.48 -0.29", "Ga -1.61 2.52 0.24", "N 1.05 -2.74 0.70", "Ga 2.94 -0.26 -0.77", "Ga -3.00 -0.21 0.76", "N 2.92 -0.20 1.16", "Ga 0.99 -2.78 -1.24", "N 1.44 2.44 1.66", "Ga -1.53 0.66 2.86", "N -2.55 -2.05 0.54", "N -0.15 -0.31 -3.32", "Ga 1.46 0.63 -2.98", "N -0.92 -2.70 -1.85", "N -0.11 3.42 -0.67"]}, "in_the_perfect_crystal": {"nearest_atoms": "4 N at 2.02 Å", "ang_off_its_site": 0.0, "host_atoms_that_moved_over_0.3_bonds": 0, "Lowdin_charge_e": 1.5, "moment_added_to_the_cell_muB": 0.0, "charge_correction_eV": 0.06, "atoms": ["Zn 0.00 0.00 0.00", "N 0.00 0.00 2.02", "N 0.00 1.91 -0.67", "N 1.65 -0.95 -0.67", "N -1.65 -0.95 -0.67", "Ga 0.00 1.82 2.59", "Ga 1.58 -0.91 2.59", "Ga -1.58 -0.91 2.59", "Ga 0.00 1.84 -2.58", "Ga 1.59 -0.92 -2.58", "Ga -1.59 -0.92 -2.58", "Ga 1.58 2.75 -0.01", "Ga -1.58 2.75 -0.01", "Ga 3.17 -0.01 -0.01", "Ga -3.17 -0.01 -0.01", "Ga 1.59 -2.74 -0.01", "Ga -1.59 -2.74 -0.01", "N 0.00 0.00 -3.24"]}}, "run_times": ["r²SCAN relaxation of the host alone in the dipole's cell, with a search for lower electronic states, in our DFT code (672 atoms): 1,044 s on 32 vCPUs (AMD EPYC).", "a search of a defect's sites and shapes, with the learned potential PET-MAD, 2 runs (672 atoms): 201 to 282 s each on 16 vCPUs (AMD EPYC, Intel Xeon).", "r²SCAN relaxation of the defect in the dipole's cell, with a search for lower electronic states, in our DFT code, 21 runs (672 atoms): 39 to 404 s each on one H100.", "relaxations with a learned potential, and not DFT, 8 runs (672 atoms): 5 to 31 s each on one shared H100.", "r²SCAN relaxation of the host after the guest has left, in the dipole's cell, with a search for lower electronic states, in our DFT code, 4 runs (672 atoms): 39 to 56 s each on one H100.", "HSE06 single point of the defect in the dipole's cell, with a search for lower electronic states, in our DFT code, 4 runs (672 atoms): 84 to 96 s each on one H100.", "HSE06 single point of the host alone in the dipole's cell, with a search for lower electronic states, in our DFT code (672 atoms): 86 s on one H100.", "r²SCAN relaxation of carriers that the clean core traps, in the dipole's cell, with a search for lower electronic states, in our DFT code, 10 runs (672 atoms): 954 to 6,471 s each on 32 vCPUs (AMD EPYC, Intel Xeon).", "r²SCAN relaxation of the host after the guest has left, in the dipole's cell, with a search for lower electronic states, in our DFT code (672 atoms): 1,127 s on 32 vCPUs (AMD EPYC).", "HSE06 single point of carriers that the clean core traps, in the dipole's cell, with a search for lower electronic states, in our DFT code, which lacked memory, which ended unfinished: 1,293 s on 60 vCPUs (Intel Xeon).", "HSE06 single point of carriers that the clean core traps, in the dipole's cell, with a search for lower electronic states, in our DFT code (672 atoms): 4,823 s on 32 vCPUs (Intel Xeon).", "dielectric-dependent r²SCAN hybrid single point of the defect in the dipole's cell, with a search for lower electronic states, in our DFT code (672 atoms): 108 s on one H100.", "dielectric-dependent r²SCAN hybrid single point of the host alone in the dipole's cell, with a search for lower electronic states, in our DFT code (672 atoms): 103 s on one H200.", "r²SCAN relaxation of the host alone in the perfect supercell, with a search for lower electronic states, in our DFT code (672 atoms): 531 s on 32 vCPUs (AMD EPYC).", "r²SCAN relaxation of the defect in the perfect supercell, with a search for lower electronic states, in our DFT code, 8 runs (672 atoms): 36 to 257 s each on one H100.", "HSE06 single point of the defect in the perfect supercell, with a search for lower electronic states, in our DFT code, 3 runs (672 atoms): 81 to 124 s each on one H100.", "HSE06 single point of the host alone in the perfect supercell, with a search for lower electronic states, in our DFT code (672 atoms): 81 s on one H100.", "dielectric-dependent r²SCAN hybrid single point of the defect in the perfect supercell, with a search for lower electronic states, in our DFT code (672 atoms): 106 s on one H100.", "dielectric-dependent r²SCAN hybrid single point of the host alone in the perfect supercell, with a search for lower electronic states, in our DFT code (672 atoms): 99 s on one H200."]}